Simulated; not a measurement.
{"material": "amorphous Zr₀.₈Ta₀.₂O₂.₁ on monolayer WS₂", "family": "amorphous insulators on monolayer channels", "design": {"channel": "WS2", "host": "Zr", "guest": "Ta", "share": 0.2, "nitrogen": 0}, "what": "one periodic stack of amorphous Zr₀.₈Ta₀.₂O₂.₁ and monolayer WS₂, with two interfaces", "formula": "Ta8W12Zr32H8O88S24", "method": "A stack is periodic, with one perfect trigonal prismatic sheet of 12 formula units between the two faces of a film of the insulator. The film was melted and quenched alone by the learned potential PET-MAD, with every mass set to 25 u, and four hydrogens on each face, which extra anions balance (two H₂O in an oxide). Restraints kept it within 21 Å, the anions apart, and each hydrogen on an anion near its face. That potential, with D3's dispersion, laid the sheet on the film and set the stack's height. Then r²SCAN+rVV10 relaxed its atoms for up to about eight steps at Γ, and r²SCAN at one other k-point lined up the sheet and the film's middle by the potentials at their atoms. The insulator's edges are medians over 6 cells of the glass alone, which PET-MAD quenched and r²SCAN relaxed. They are from PBE0 with 1/ε∞ of exact exchange, in one snapshot of PET-MAD's zero-point and 300 K vibrations. The sheet is cut from the 2H crystal, as r²SCAN+rVV10 relaxes that. Its edges are the free sheet's in HSE06, each moved as spin–orbit coupling moves r²SCAN's. The code is our DFT code, but for the crystal, the spin–orbit shifts and the glass's ε∞, which are VASP's.", "check_against_measurements": {"summary": "This method failed its check, against 20 barriers for holes by photoemission on MoS₂ and WS₂ of one or more layers. A change of insulator was 1.31 eV off (root mean square), where 0.5 was allowed and predicting no change gives 1.28. The values were 1.0 eV off, and the worst, one each of TiO₂ and ZnO, 2.5 eV. Three changes of channel on silica were 0.95 eV off, against 0.57. Six conduction edges by internal photoemission were from 0.4 eV too low to 1.4 eV too high. These figures are from before hydrogen was tethered to the anions in the melt. The channel's gap, which the barrier for electrons subtracts, is unchecked, as are the density, the permittivity and the bonds.", "properties": {}}, "caveats": ["The barriers rest on the dipoles of the film's faces, which the potential and the assumed amount of hydrogen set, and the standard errors leave that out. The potential feels no long-range field, and nothing keeps a film unpolarised. So a stack's barriers are for the film's middle, between faces whose own can differ by 2 eV. An insulator that is grown on a sheet may meet it quite differently, and its screening of the sheet's gap isn't included.", "A stack has a gap if r²SCAN gives it over 0.3 eV at its one k-point. The others are averaged in, and the mean is unsound if they are the majority.", "By our own rule, a cell is partly crystallised if its cations' strongest Bragg peak is over half a perfect crystal's. Glassy ones have 0.15 to 0.4 of it, and some lie between.", "The hybrid's gaps of these glasses can miss those of real films by about 2 eV either way. Silica's is 9.9 eV against a measured 8.9 (Afanas'ev and Stesmans, 2000).", "The quick quench leaves defects in some films, such as molecules of water, or silicon with under four anions."], "against_photoemission": "This very pair wasn't compared. In the check's ZrO₂ on monolayer WS₂, the barrier for holes is 0.57 eV below one group's measured value. This design may miss by another amount.", "this_stack": {"electron_barrier_ev": 0.702, "hole_barrier_ev": 2.758, "r2scan_gap_at_one_k_point_ev": 2.402}, "mean_of_all_stacks": {"electron_barrier_ev": 1.223, "hole_barrier_ev": 2.236, "percent_with_a_gap": 100.0}, "partly_crystallised": false, "strongest_bragg_peak_of_the_cations": 0.303, "closest_pair_across_without_hydrogen": {"atoms": "S–O", "angstrom": 2.8}, "hydrogens_on_no_anion": 0, "oxygens_with_two_or_more_hydrogens": 0, "quench_ps": 13.8, "structure_from_learned_potential": {"lattice_angstrom": [[10.97, 0.0, 0.0], [-5.485, 9.5, 0.0], [0.0, 0.0, 25.063]], "sites_fractional": [["W", 0.168, 0.676, 0.0591], ["S", 0.833, 0.3408, 0.9975], ["S", 0.8336, 0.3423, 0.1211], ["W", 0.3333, 0.0083, 0.0583], ["S", 0.0021, 0.6775, 0.9978], ["S", 0.0009, 0.6756, 0.1216], ["W", 0.1664, 0.1749, 0.0582], ["S", 0.835, 0.8423, 0.9963], ["S", 0.8332, 0.8419, 0.1213], ["W", 0.3336, 0.5088, 0.0579], ["S", 0.9997, 0.1755, 0.9961], ["S", 0.0006, 0.1756, 0.121], ["W", 0.501, 0.8422, 0.0586], ["S", 0.1654, 0.5088, 0.9963], ["S", 0.1673, 0.5083, 0.1209], ["W", 0.5008, 0.3428, 0.0581], ["S", 0.1675, 0.0082, 0.9962], ["S", 0.1686, 0.0105, 0.1211], ["W", 0.6675, 0.6753, 0.0585], ["S", 0.3338, 0.3417, 0.9956], ["S", 0.3335, 0.3424, 0.1195], ["W", 0.8337, 0.0084, 0.0587], ["S", 0.5012, 0.6758, 0.9959], ["S", 0.5002, 0.6746, 0.1206], ["W", 0.6671, 0.1747, 0.0592], ["S", 0.3338, 0.8418, 0.9963], ["S", 0.3347, 0.8431, 0.121], ["W", 0.8338, 0.5089, 0.0591], ["S", 0.5018, 0.1759, 0.9966], ["S", 0.4988, 0.1753, 0.1199], ["W", 0.0011, 0.8434, 0.0594], ["S", 0.6687, 0.5086, 0.9963], ["S", 0.6664, 0.5082, 0.121], ["W", 0.0002, 0.3414, 0.059], ["S", 0.6673, 0.0094, 0.9963], ["S", 0.6672, 0.0088, 0.1213], ["O", 0.0236, 0.5136, 0.6513], ["O", 0.3392, 0.129, 0.7776], ["O", 0.5621, 0.5422, 0.6036], ["O", 0.985, 0.3788, 0.371], ["O", 0.0682, 0.5976, 0.3037], ["O", 0.6466, 0.8723, 0.5676], ["O", 0.1236, 0.0103, 0.8654], ["Ta", 0.6573, 0.9294, 0.7408], ["Zr", 0.3928, 0.4924, 0.763], ["O", 0.8816, 0.3376, 0.729], ["O", 0.8907, 0.5123, 0.9042], ["O", 0.263, 0.1605, 0.3811], ["O", 0.3604, 0.7219, 0.5949], ["O", 0.6402, 0.2871, 0.2276], ["Zr", 0.9793, 0.9455, 0.479], ["O", 0.7404, 0.5165, 0.5119], ["Zr", 0.9733, 0.6301, 0.8416], ["Zr", 0.2121, 0.1618, 0.7186], ["O", 0.1324, 0.1777, 0.4683], ["O", 0.2357, 0.7517, 0.6902], ["O", 0.8566, 0.5577, 0.4116], ["Zr", 0.0171, 0.6787, 0.6893], ["O", 0.1653, 0.3947, 0.2998], ["O", 0.7588, 0.6989, 0.3453], ["Zr", 0.3615, 0.3294, 0.4296], ["O", 0.3915, 0.9205, 0.3412], ["O", 0.0218, 0.7782, 0.4958], ["O", 0.2257, 0.4449, 0.5876], ["O", 0.4449, 0.4327, 0.3515], ["Zr", 0.0158, 0.2756, 0.7674], ["Zr", 0.7395, 0.3066, 0.791], ["Zr", 0.7924, 0.3439, 0.6547], ["O", 0.2517, 0.5342, 0.7226], ["Zr", 0.2675, 0.2723, 0.3076], ["Ta", 0.9245, 0.6403, 0.3422], ["Zr", 0.6403, 0.632, 0.5262], ["O", 0.8926, 0.7636, 0.8405], ["O", 0.9, 0.304, 0.2412], ["O", 0.5757, 0.0173, 0.433], ["Zr", 0.476, 0.3446, 0.6329], ["O", 0.7541, 0.8633, 0.7923], ["Zr", 0.9197, 0.0819, 0.6562], ["Zr", 0.6465, 0.9072, 0.4838], ["O", 0.2703, 0.9598, 0.4409], ["O", 0.3351, 0.0964, 0.6707], ["O", 0.8169, 0.731, 0.5779], ["Zr", 0.224, 0.5713, 0.6472], ["Zr", 0.5179, 0.9277, 0.5988], ["O", 0.3327, 0.4114, 0.503], ["O", 0.7853, 0.5106, 0.797], ["O", 0.3056, 0.2372, 0.5887], ["O", 0.4877, 0.7603, 0.7561], ["O", 0.0851, 0.2504, 0.6915], ["O", 0.7713, 0.8075, 0.4849], ["O", 0.809, 0.3017, 0.4652], ["O", 0.6925, 0.1573, 0.3238], ["Zr", 0.9477, 0.2434, 0.3072], ["Zr", 0.7191, 0.6525, 0.7843], ["O", 0.619, 0.2829, 0.7243], ["O", 0.8577, 0.0755, 0.4847], ["O", 0.0305, 0.8391, 0.3142], ["O", 0.3653, 0.3342, 0.2385], ["O", 0.3823, 0.3545, 0.7007], ["O", 0.1227, 0.7308, 0.3866], ["O", 0.6275, 0.818, 0.4055], ["Zr", 0.9009, 0.9374, 0.3361], ["O", 0.2075, 0.5933, 0.4416], ["Ta", 0.1722, 0.7514, 0.4632], ["O", 0.2138, 0.2995, 0.7805], ["O", 0.7899, 0.4882, 0.3059], ["O", 0.5412, 0.968, 0.6797], ["Zr", 0.2882, 0.5856, 0.5202], ["O", 0.8604, 0.3994, 0.572], ["Ta", 0.7126, 0.3961, 0.4478], ["O", 0.0728, 0.7827, 0.615], ["Zr", 0.7344, 0.6939, 0.6546], ["O", 0.5355, 0.5423, 0.8191], ["O", 0.9021, 0.1079, 0.3771], ["O", 0.3605, 0.9195, 0.7795], ["O", 0.4986, 0.2579, 0.4778], ["Ta", 0.1695, 0.255, 0.5419], ["O", 0.1117, 0.0369, 0.5446], ["O", 0.5676, 0.5376, 0.4389], ["Zr", 0.4535, 0.0556, 0.4879], ["O", 0.053, 0.9956, 0.762], ["O", 0.7883, 0.1644, 0.6265], ["O", 0.4944, 0.6852, 0.5013], ["Zr", 0.9287, 0.6163, 0.5618], ["O", 0.9933, 0.1724, 0.5817], ["Zr", 0.2399, 0.966, 0.3562], ["O", 0.8576, 0.0907, 0.7336], ["Zr", 0.5872, 0.957, 0.3544], ["O", 0.953, 0.1354, 0.8324], ["O", 0.8195, 0.5511, 0.6452], ["O", 0.0485, 0.1176, 0.2949], ["O", 0.6339, 0.0746, 0.774], ["Ta", 0.961, 0.9708, 0.8238], ["Ta", 0.5736, 0.6336, 0.3743], ["Zr", 0.6, 0.2701, 0.3057], ["O", 0.282, 0.5641, 0.8217], ["O", 0.5999, 0.2705, 0.621], ["O", 0.5941, 0.5959, 0.7162], ["Zr", 0.8484, 0.223, 0.5447], ["O", 0.6768, 0.2584, 0.8658], ["O", 0.9559, 0.3893, 0.825], ["O", 0.3753, 0.9997, 0.5678], ["O", 0.3579, 0.8218, 0.4936], ["Zr", 0.2704, 0.7117, 0.7704], ["O", 0.3823, 0.148, 0.3025], ["O", 0.735, 0.8801, 0.6744], ["O", 0.0702, 0.022, 0.6571], ["O", 0.723, 0.9233, 0.3076], ["O", 0.0556, 0.6356, 0.7652], ["Zr", 0.1999, 0.5471, 0.3589], ["Zr", 0.2023, 0.9926, 0.6039], ["Ta", 0.2774, 0.9887, 0.8379], ["O", 0.0016, 0.9281, 0.4037], ["O", 0.0586, 0.3473, 0.5088], ["O", 0.2109, 0.3778, 0.401], ["O", 0.6257, 0.0725, 0.5326], ["Zr", 0.0009, 0.2636, 0.4324], ["O", 0.8733, 0.7345, 0.7167], ["O", 0.1099, 0.6254, 0.5289], ["O", 0.1811, 0.7814, 0.8498], ["O", 0.4171, 0.6554, 0.3481], ["Zr", 0.4661, 0.0788, 0.725], ["O", 0.608, 0.3221, 0.3861], ["O", 0.4098, 0.0607, 0.8859], ["H", 0.5644, 0.2613, 0.2027], ["H", 0.813, 0.2942, 0.2269], ["H", 0.0244, 0.5315, 0.2745], ["H", 0.3586, 0.403, 0.2168], ["H", 0.9512, 0.3563, 0.8611], ["H", 0.5863, 0.1853, 0.8802], ["H", 0.3232, 0.5861, 0.8568], ["H", 0.8046, 0.4205, 0.9012]]}, "structure_after_r2scan": {"lattice_angstrom": [[10.97, 0.0, 0.0], [-5.485, 9.5, 0.0], [0.0, 0.0, 25.063]], "sites_fractional": [["W", 0.1582, 0.6912, 0.0595], ["S", 0.8232, 0.3548, 0.9982], ["S", 0.8258, 0.3581, 0.1219], ["W", 0.3239, 0.0237, 0.0591], ["S", 0.9921, 0.6928, 0.9974], ["S", 0.9914, 0.691, 0.1222], ["W", 0.1579, 0.1906, 0.0588], ["S", 0.8256, 0.8584, 0.9966], ["S", 0.824, 0.8572, 0.1219], ["W", 0.3244, 0.5248, 0.0584], ["S", 0.9908, 0.1905, 0.9965], ["S", 0.992, 0.1907, 0.122], ["W", 0.4915, 0.8577, 0.0593], ["S", 0.1568, 0.5245, 0.9963], ["S", 0.1586, 0.5243, 0.1218], ["W", 0.4918, 0.3588, 0.0587], ["S", 0.158, 0.0238, 0.9965], ["S", 0.1584, 0.0252, 0.1221], ["W", 0.6582, 0.6907, 0.0589], ["S", 0.3245, 0.3576, 0.9959], ["S", 0.3244, 0.3587, 0.1206], ["W", 0.8244, 0.0244, 0.0595], ["S", 0.4919, 0.6918, 0.9962], ["S", 0.4911, 0.6902, 0.1215], ["W", 0.6576, 0.19, 0.0601], ["S", 0.3245, 0.8573, 0.9966], ["S", 0.3249, 0.8578, 0.122], ["W", 0.8249, 0.5244, 0.0593], ["S", 0.4919, 0.1911, 0.997], ["S", 0.4892, 0.1911, 0.121], ["W", 0.9919, 0.8585, 0.0597], ["S", 0.6593, 0.5246, 0.9961], ["S", 0.6579, 0.5243, 0.1218], ["W", 0.9917, 0.3572, 0.0595], ["S", 0.6579, 0.0247, 0.9968], ["S", 0.6577, 0.0235, 0.1225], ["O", 0.0251, 0.5109, 0.65], ["O", 0.3368, 0.1213, 0.777], ["O", 0.5637, 0.5367, 0.6027], ["O", 0.992, 0.378, 0.3702], ["O", 0.0773, 0.5966, 0.304], ["O", 0.6505, 0.8716, 0.5684], ["O", 0.1244, 0.0044, 0.8646], ["Ta", 0.6579, 0.9261, 0.7407], ["Zr", 0.3949, 0.4903, 0.7621], ["O", 0.8816, 0.3341, 0.7279], ["O", 0.886, 0.5094, 0.9034], ["O", 0.2666, 0.1601, 0.3802], ["O", 0.3642, 0.72, 0.595], ["O", 0.6476, 0.277, 0.2282], ["Zr", 0.9828, 0.942, 0.4787], ["O", 0.7433, 0.5094, 0.5113], ["Zr", 0.974, 0.6262, 0.8418], ["Zr", 0.2116, 0.1576, 0.7185], ["O", 0.1373, 0.1751, 0.4683], ["O", 0.2364, 0.7487, 0.6907], ["O", 0.8578, 0.5498, 0.4114], ["Zr", 0.0176, 0.6733, 0.6898], ["O", 0.1784, 0.3944, 0.3008], ["O", 0.7657, 0.692, 0.3461], ["Zr", 0.3633, 0.328, 0.4293], ["O", 0.3803, 0.9041, 0.3431], ["O", 0.0233, 0.7737, 0.4968], ["O", 0.2276, 0.4428, 0.5873], ["O", 0.4442, 0.4325, 0.3525], ["Zr", 0.0175, 0.273, 0.7672], ["Zr", 0.7398, 0.3042, 0.7899], ["Zr", 0.7925, 0.3383, 0.6535], ["O", 0.2491, 0.5289, 0.7228], ["Zr", 0.2775, 0.2668, 0.3058], ["Ta", 0.9267, 0.6323, 0.342], ["Zr", 0.6428, 0.6242, 0.5257], ["O", 0.893, 0.7596, 0.8391], ["O", 0.9041, 0.3074, 0.2444], ["O", 0.5704, 0.0023, 0.4323], ["Zr", 0.4788, 0.3406, 0.6336], ["O", 0.7549, 0.8609, 0.792], ["Zr", 0.9197, 0.0777, 0.6557], ["Zr", 0.6506, 0.9027, 0.4844], ["O", 0.2685, 0.9548, 0.4422], ["O", 0.3352, 0.0925, 0.6704], ["O", 0.8176, 0.7234, 0.5779], ["Zr", 0.2264, 0.5695, 0.6471], ["Zr", 0.5215, 0.9278, 0.5989], ["O", 0.3372, 0.4091, 0.5033], ["O", 0.7861, 0.5078, 0.7961], ["O", 0.3079, 0.2359, 0.5891], ["O", 0.4885, 0.7555, 0.7555], ["O", 0.0851, 0.2459, 0.6913], ["O", 0.776, 0.8037, 0.4867], ["O", 0.8128, 0.2959, 0.4638], ["O", 0.6774, 0.1322, 0.3241], ["Zr", 0.9645, 0.2461, 0.306], ["Zr", 0.7208, 0.6502, 0.7837], ["O", 0.6176, 0.2786, 0.7237], ["O", 0.8614, 0.0713, 0.4833], ["O", 0.0334, 0.8333, 0.3134], ["O", 0.3935, 0.341, 0.2409], ["O", 0.383, 0.3497, 0.7006], ["O", 0.1195, 0.7256, 0.3881], ["O", 0.6364, 0.8122, 0.4073], ["Zr", 0.9057, 0.9332, 0.3344], ["O", 0.2155, 0.5949, 0.4416], ["Ta", 0.1728, 0.7473, 0.4637], ["O", 0.2151, 0.2969, 0.7797], ["O", 0.7947, 0.479, 0.3066], ["O", 0.541, 0.9639, 0.6797], ["Zr", 0.293, 0.5847, 0.5204], ["O", 0.8618, 0.3932, 0.5714], ["Ta", 0.7137, 0.3885, 0.4471], ["O", 0.0741, 0.7783, 0.615], ["Zr", 0.7356, 0.6902, 0.654], ["O", 0.5372, 0.5401, 0.8181], ["O", 0.9131, 0.1086, 0.374], ["O", 0.3634, 0.9152, 0.7798], ["O", 0.5021, 0.2527, 0.4762], ["Ta", 0.173, 0.2525, 0.542], ["O", 0.113, 0.0342, 0.5448], ["O", 0.5729, 0.5343, 0.4387], ["Zr", 0.4541, 0.049, 0.4875], ["O", 0.0508, 0.9924, 0.7617], ["O", 0.7874, 0.1575, 0.6254], ["O", 0.4991, 0.6829, 0.5015], ["Zr", 0.932, 0.6111, 0.5625], ["O", 0.996, 0.1701, 0.5815], ["Zr", 0.2365, 0.959, 0.3565], ["O", 0.8572, 0.0878, 0.7327], ["Zr", 0.5754, 0.9331, 0.3543], ["O", 0.9552, 0.1335, 0.8314], ["O", 0.8192, 0.545, 0.6458], ["O", 0.0577, 0.115, 0.2926], ["O", 0.6338, 0.0715, 0.7732], ["Ta", 0.9616, 0.9675, 0.8241], ["Ta", 0.5812, 0.6315, 0.3741], ["Zr", 0.6006, 0.2551, 0.3053], ["O", 0.2843, 0.5608, 0.8217], ["O", 0.6003, 0.2634, 0.6203], ["O", 0.5941, 0.5924, 0.7151], ["Zr", 0.8513, 0.2183, 0.5437], ["O", 0.6782, 0.2552, 0.8646], ["O", 0.9562, 0.3876, 0.8245], ["O", 0.3779, 0.9982, 0.5677], ["O", 0.3572, 0.8175, 0.4954], ["Zr", 0.2707, 0.7075, 0.7712], ["O", 0.3826, 0.138, 0.3025], ["O", 0.7351, 0.8762, 0.6746], ["O", 0.0712, 0.0189, 0.6566], ["O", 0.7212, 0.9041, 0.3096], ["O", 0.0556, 0.6301, 0.7651], ["Zr", 0.2077, 0.5475, 0.3595], ["Zr", 0.203, 0.9882, 0.6039], ["Ta", 0.2792, 0.9831, 0.838], ["O", 0.0047, 0.924, 0.4032], ["O", 0.0616, 0.3436, 0.5079], ["O", 0.2144, 0.3795, 0.403], ["O", 0.6285, 0.0686, 0.5313], ["Zr", 0.0041, 0.2605, 0.4316], ["O", 0.8746, 0.7314, 0.7158], ["O", 0.1098, 0.6179, 0.5283], ["O", 0.1831, 0.7753, 0.8492], ["O", 0.428, 0.6644, 0.3486], ["Zr", 0.4651, 0.0737, 0.7251], ["O", 0.6114, 0.3179, 0.3846], ["O", 0.4126, 0.0568, 0.8854], ["H", 0.581, 0.2675, 0.2011], ["H", 0.8179, 0.2992, 0.2289], ["H", 0.0351, 0.5314, 0.2743], ["H", 0.3871, 0.4095, 0.2187], ["H", 0.9511, 0.354, 0.8606], ["H", 0.589, 0.1809, 0.8795], ["H", 0.3218, 0.5785, 0.8575], ["H", 0.8031, 0.4148, 0.9011]]}, "definitions": "The barrier for holes is the channel's valence edge less the insulator's, and that for electrons is the insulator's conduction edge less the channel's. By our own rule, the glass's valence edge passes over one filled level for every 20 anions, which in oxides usually puts it 0.2 to 0.7 eV under the highest, and with nitrogen can put it further. Its conduction edge passes over up to as many empty levels that are spread over fewer than ten atoms.", "run_times": ["r²SCAN and HSE06 on the channel in our DFT code, 2 runs (3 to 12 atoms): 22 to 28 s each on 16 vCPUs (AMD EPYC, Intel Xeon).", "melt, quench and vibrations of the glass with PET-MAD, 6 runs (93 atoms): 1,764 to 1,951 s each on 4 vCPUs (AMD EPYC).", "r²SCAN relaxation of the glass in our DFT code, 6 runs (93 atoms): 109 to 373 s each on 16 vCPUs (AMD EPYC, Intel Xeon).", "levels of the glass in our DFT code, once with HSE06 and twice with dielectric-dependent PBE0, 6 runs (93 atoms): 173 to 375 s each on 16 vCPUs (AMD EPYC).", "melt and quench of the film with PET-MAD, 16 runs (136 atoms): 1,076 to 2,406 s each on 4 vCPUs (AMD EPYC, Intel Xeon).", "relaxation of the sheet on the film with PET-MAD and D3, 16 runs (172 atoms): 397 to 988 s each on 4 vCPUs (AMD EPYC).", "r²SCAN+rVV10 relaxation of the stack in our DFT code, 16 runs (172 atoms): 67 to 182 s each on 16 vCPUs (AMD EPYC, Intel Xeon)."]}